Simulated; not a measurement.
{"formula": "H2O", "space_group": "Cmc2_1", "property": "lattice thermal conductivity", "of": {"temperature_K": 300}, "method": {"name": "the phonons' Boltzmann equation with three-phonon, four-phonon and isotope scattering, and wave-like tunnelling between branches, on forces from r²SCAN+rVV10", "program": "The DFT code, phono3py 4.13 and FourPhonon 1.3, with our own scripts for the force constants", "known_error": "In our tests near 300 K, some in PBEsol, crystals that were too anharmonic for this method or had imaginary modes came out at 0.3 to 4 times the measured value."}, "notes": ["An element's sites are numbered in the order in which the structure lists them.", "Wavevectors q are in the reciprocal axes of the conventional cell.", "The remaining notes are on the crystal's structure and ground state.", "In a crystal of molecules, the gap in r²SCAN+rVV10 was typically 35 to 45% narrower than by G₀W₀ in our tests."], "caution": "Some of these results are doubtful; see the notes after them.", "values": {"conductivity_W_per_m_K": null}, "structure": {"cell": {"a": 4.372, "b": 7.642, "c": 7.105}, "sites": [["H", "4a", 0, 0.037, 0], ["H", "4a", 0, 0.1617, 0.179], ["H", "8b", 0.1812, 0.2354, 0.4629], ["O", "4a", 0, 0.1612, 0.0397], ["O", "4a", 0, 0.1706, 0.4169]], "relaxed_in": "r²SCAN+rVV10", "starting_structure": "a measured one, of the deuterated compound, from the Crystallography Open Database"}, "ground_state": {"method": "r²SCAN+rVV10", "program": "dft", "energy_above_hull_meV_per_atom": 0, "magnetic_order": "none"}, "notes_on_the_results": {"notes": ["The conductivity isn't settled, since the calculation gives its phonons a mean width of 9.6% of their frequencies, which is too wide for the method, whose limit is 8%. That width may be the method's error, since the crystal has stiff bonds, with phonons up to 3407 cm⁻¹, and where such bonds swing, as in a molecular ion, this method can overstate four-phonon scattering. Without four-phonon scattering, whose calculated rates are unsure once they are so high, the mean width would be 2.7%. The fitted force constants give no imaginary phonon.", "Much of the heat would pass by tunnelling between modes, which this method overestimates in a crystal of weakly bound layers, chains or molecules. The solution itself came to 2.66 W/(m K), as a mean over directions. That and the figures below may be far off, and count as no values. In our tests, crystals that were too anharmonic mostly came out at 0.4 to 0.9 times their measured conductivities, but CuI at 4 times. The force constants were fitted to the forces in 118 randomly displaced supercells, with Born charges found by perturbation theory with r²SCAN.", "By direction, the solution came to 2.79 W/(m K) along a, 2.59 along b and 2.61 along c. The lowest isn't settled, since much of it is tunnelling between modes, which this method overestimates across weakly bound layers or chains. The middle principal value, 2.61, may be too high, since 37% of it is tunnelling between modes, which this method overestimates across weakly bound chains or molecules.", "The heat capacity is 1.70 MJ/(m³ K). In displacements as large as classical thermal motion's, the cubic forces are 25% of the harmonic ones. The strongest bonds set that figure, which says little of a loosely held atom. Over all the modes, most of which carry little heat, the phonons' widths are on average 9.6% of their frequencies, and would be 2.7% without four-phonon scattering. Four-phonon collisions make 58% of the scattering of those that carry the heat.", "Half of the heat is carried by phonons below 81 cm⁻¹, and nine tenths below 250, in a spectrum that reaches 3407 and whose widest gap runs from 1721 to 3087. Half is carried by free paths of over 3.1 nm, in modes that hold 6.7% of the heat capacity. Half is carried by phonons that are faster than 2.4 km/s, and half by those that live longer than 1.2 ps. These medians follow whichever modes still carry the heat, so more scattering can raise them.", "By frequency, in steps of 50 cm⁻¹ from zero, the shares of the heat are 26, 37, 14, 9, 4, 2 and 4%, with 4% above 350. By branch, counted from the lowest at each wavevector, the first 6 carry 17, 15, 15, 16, 16 and 7%, and the other 30 together 13%.", "These are the 8 modes with the largest shares of the heat on this mesh of 770 wavevectors, each with its number of equivalent wavevectors, its frequency, speed and lifetime, and their joint share: branch 3 at q = (0, 1/5, 0), ×2, 41 cm⁻¹, 4.7 km/s, 9.1 ps, 2.5%; branch 3 at q = (1/11, 0, 0), ×2, 33 cm⁻¹, 4.6 km/s, 12 ps, 2.2%; branch 3 at q = (1/11, 1/5, 0), ×4, 53 cm⁻¹, 4.5 km/s, 5.6 ps, 2.1%; branch 1 at q = (1/11, 1/5, 1/7), ×8, 26 cm⁻¹, 2.1 km/s, 8.1 ps, 1.2%; branch 4 at q = (2/11, 1/5, 1/7), ×8, 83 cm⁻¹, 4.5 km/s, 2.1 ps, 1.1%; branch 1 at q = (1/11, 0, 1/7), ×4, 22 cm⁻¹, 2.2 km/s, 14 ps, 1.1%; branch 2 at q = (1/11, 0, 1/7), ×4, 27 cm⁻¹, 2.6 km/s, 9.8 ps, 1.1%; branch 1 at q = (0, 1/5, 1/7), ×4, 22 cm⁻¹, 1.9 km/s, 14 ps, 1.0%. The modes nearest Γ also stand for the longer waves that the mesh misses, so their shares, and those of the lowest frequencies, depend on the mesh. The four-phonon rates are sampled at random, so the lifetime and share of a mode that is scattered mostly that way can be far off.", "It would be 141% higher without four-phonon scattering, the same with one isotope of each element, and the same by relaxation times, which treat every collision as resisting the flow. The rise without four-phonon scattering is more than those collisions' share suggests, partly since it rests on modes with little other scattering, which are sampled coarsely. Tunnelling between modes gives 37% of it, or 0.99 W/(m K), which is left out of the shares of the heat above. Our own correction for the longest sound waves, which phono3py's mesh samples poorly, gives 5% of the conductivity. In grains of 100 nm, whose walls scatter every phonon, it is 2.53 W/(m K), or 95% as much. That includes 0.99 W/(m K) of tunnelling, which was calculated again with the walls' scattering added to the modes' widths. Of the heat in those grains, tunnelling aside, half is carried below 84 cm⁻¹ and nine tenths below 267, and the lowest three branches carry 44%. Tunnelling isn't calculated again for the mean values without four-phonon scattering and with one isotope of each element, but is held at 0.99 W/(m K).", "By the fitted force constants, the lowest optical mode at Γ is 49 cm⁻¹, moving the atoms mostly along a, with 90% of its kinetic energy on O (47% on O1 and 43% on O2) and 10% on H; and the lowest mode of the waves that double the cell, at q = (0, 0, 1/2), is 39 cm⁻¹, moving the atoms mostly along a, with 90% of its kinetic energy on O (46% on O1 and 44% on O2) and 10% on H. Under 40 cm⁻¹ the fit can be off by tens of cm⁻¹, and can hide a weak instability. A mode can be low because its atoms are heavy, so these shares needn't show which atom is held most loosely.", "At 300 K its phonons are strongly damped. Heat then also shifts their frequencies, which is left out, and can change the value by a third or more. The widths and the four-phonon share may be too high, and the conductivity too low, since the crystal has stiff bonds, with phonons up to 3407 cm⁻¹, and where such bonds swing, as in a molecular ion, this method can overstate four-phonon scattering. Hydrogen's zero-point motion is large, and its effect on the force constants is left out. In our test, r²SCAN gave LiH 1.5 times its measured conductivity, and NaH 3 times a pressed pellet's.", "In its harmonic spectrum, by frozen waves, a mode at Γ or on the zone's boundary is too soft, beside the calculation's noise, to be sure of its frequency or that it's real.", "The remaining notes are on the crystal's structure and ground state.", "Its volume ends 8% smaller than in the measured structure from which it began. The calculation leaves out thermal and zero-point expansion."]}, "run_times": {"this_property": ["Drawing of randomly displaced supercells: 2 s on 4 vCPUs (AMD EPYC).", "r²SCAN+rVV10 single point, 84 runs: from 3 s (48 atoms, 2×2×2 k-mesh) to 12 s (60 atoms, 6 k-points) on 16 vCPUs (Intel Xeon), summing to 9.1 min.", "r²SCAN+rVV10 single point, 38 runs: from 6 s (36 atoms, 2×2×2 k-mesh) to 19 s (36 atoms, 12 k-points) on 4 vCPUs (Intel Xeon), summing to 7.8 min.", "r²SCAN DFPT permittivity and Born charges with their ground state (12 atoms, 108 k-points, further k-points of its own for the field's response): 8 s on 16 vCPUs (AMD EPYC).", "phono3py and FourPhonon, phonon Boltzmann transport with three-phonon scattering and randomly sampled four-phonon processes, after a fit of force constants to given forces (12 atoms, 770 three-phonon q-points): 3.3 min on 16 vCPUs (AMD EPYC).", "Together these used 3.9 vCPU-hours."]}}